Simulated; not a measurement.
{"formula": "Na2W4O13", "space_group": "C2/m", "property": "electronic permittivity and Born charges", "method": {"name": "HSE06 perturbation theory, with the ions held, on the structure from r²SCAN", "program": "dft", "known_error": "In our tests of HSE06 on 19 crystals without moments, the electronic permittivity was typically 2% from the measured one, and at worst 35% too low."}, "notes": ["The indices and the reflectance, at normal incidence, hold well below the gap and above the vibrations, and the polarisability is by Clausius and Mossotti's relation. A single permittivity is a mean over directions, and the single index and the reflectance follow from the mean electronic permittivity. The principal indices are listed lowest first, and the birefringence is their spread.", "Tensors have x along a and y in the plane of a and b, and a Born tensor is that of the atom at its site's listed position, with a row for each direction of the field. An element's sites are numbered in the structure's order.", "The values leave out spin–orbit coupling.", "The remaining notes are on the crystal's structure and ground state.", "The gap in r²SCAN is typically 20 to 30% too narrow, by our tests."], "caution": "Some of these results are doubtful; see the notes after them.", "values": {"electronic_permittivity": 4.07, "refractive_index": 2.02, "principal_refractive_indices": [1.789, 1.977, 2.262], "birefringence": 0.473, "reflectance_below_the_gap": 0.114, "electronic_polarisability_Å3_per_formula_unit": 31.5, "electronic_permittivity_tensor": [[3.25, 0, -0.18], [0, 5.12, 0], [-0.18, 0, 3.86]], "born_charges_e": [{"site": "Na", "mean": 1.34, "tensor": [[1.64, 0, -0.02], [0, 1.07, 0], [0.04, 0, 1.3]]}, {"site": "W1", "mean": 8.08, "tensor": [[5.54, 0, -0.56], [0, 10.86, 0], [-2.12, 0, 7.83]]}, {"site": "W2", "mean": 6.87, "tensor": [[4.4, 0, -0.41], [0, 10.61, 0], [1.25, 0, 5.6]]}, {"site": "O1", "mean": -2.88, "tensor": [[-3.66, 0, 2.09], [0, -1.7, 0], [3.98, 0, -3.29]]}, {"site": "O2", "mean": -2.21, "tensor": [[-2.44, 0, -0.87], [0, -1.53, 0], [-1.72, 0, -2.67]]}, {"site": "O3", "mean": -2.6, "tensor": [[-1.6, 0, 0.5], [0, -1.62, 0], [0.56, 0, -4.57]]}, {"site": "O4", "mean": -1.79, "tensor": [[-2.14, 0, -0.9], [0, -1.21, 0], [-1.12, 0, -2.01]]}, {"site": "O5", "mean": -1.65, "tensor": [[-2.15, 0, 1.02], [0, -1.27, 0], [1.05, 0, -1.52]]}, {"site": "O6", "mean": -3.2, "tensor": [[-0.64, 0, 0.05], [0, -7.92, 0], [-0.27, 0, -1.03]]}, {"site": "O7", "mean": -3.41, "tensor": [[-0.79, 0, 0.14], [0, -8.14, 0], [0.34, 0, -1.29]]}]}, "structure": {"cell": {"a": 16.527, "b": 3.776, "c": 8.414, "beta": 96.15}, "sites": [["Na", "4i", 0.2877, 0, 0.8072], ["W", "4i", 0.0877, 0, 0.8704], ["W", "4i", 0.0984, 0, 0.4759], ["O", "2a", 0, 0, 0], ["O", "4i", -0.0011, 0, 0.6551], ["O", "4i", 0.1526, 0, 0.6937], ["O", "4i", 0.1722, 0, 0.0132], ["O", "4i", 0.1749, 0, 0.3499], ["O", "4i", 0.4057, 0, 0.5028], ["O", "4i", 0.4234, 0, 0.1442]], "relaxed_in": "r²SCAN", "starting_structure": "a calculated one from the Materials Project"}, "ground_state": {"method": "r²SCAN", "program": "dft", "energy_above_hull_meV_per_atom": 6, "magnetic_order": "none"}, "notes_on_the_results": {"notes": ["Those differ slightly, which adds to the error of any difference between the runs, and can by itself fail a check.", "The field's k-mesh was a little too coarse. So HSE06's response is corrected by two thirds of the change that r²SCAN shows from that mesh to a converged one, since HSE06's electronic permittivity changed by about that share in our tests. Uncorrected, the mean electronic permittivity is 4.04.", "The structure's stability wasn't tested in HSE06. In r²SCAN a vibration at Γ is imaginary, at 138i cm⁻¹.", "The remaining notes are on the crystal's structure and ground state.", "The crystal lies 6 meV per atom above another structure of this formula, one from the Materials Project in space group P-1."]}, "run_times": {"this_property": ["HSE06 single point (19 atoms, 25 k-points): 18 s on 16 vCPUs (Intel Xeon).", "HSE06 DFPT permittivity and Born charges with their ground state (19 atoms, 25 k-points): 22 min on 16 vCPUs (Intel Xeon).", "r²SCAN DFPT permittivity and Born charges with their ground state (19 atoms, 25 k-points): 85 s on 16 vCPUs (Intel Xeon).", "r²SCAN DFPT permittivity and Born charges with their ground state (19 atoms, 80 k-points, further k-points of its own for the field's response): 22 s on 16 vCPUs (AMD EPYC).", "Together these used 6.3 vCPU-hours."]}}